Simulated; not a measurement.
{"formula": "Ba2Au6Sn3", "space_group": "P-62m", "property": "Bader charges", "method": {"name": "r²SCAN, with Bader's analysis of the density", "program": "our DFT code", "known_error": "In our tests on over 100 crystals, our DFT code's and VASP's mean charges of an element differed by 0.01 e in the median, and by about 0.3 e at most, in perchlorates, where our DFT code's match a calculation with all the electrons."}, "notes": ["Sites are numbered by element in the order of the structure's list, and are given only where an element's atoms differ by 0.05 e or more.", "A Bader charge is not an oxidation state: in a salt it's usually smaller, and in an alloy it also counts how the atoms share the space.", "Our own script averages the atoms' charges, and gives any maximum of the density on a bond between two like atoms of a non-metal or metalloid to those atoms.", "Electrons between the atoms, as in an electride, count as an atom's unless the density has a maximum there.", "The values leave out spin–orbit coupling."], "values": {"mean_charges_e": {"Ba": 1.38, "Au": -0.69, "Sn": 0.47}, "charges_of_unlike_sites_e": {"Au1": -0.58, "Au2": -0.8}, "mean_basin_volumes_Å3": {"Ba": 27.1, "Au": 28.3, "Sn": 22.6}}, "structure": {"cell": {"a": 8.245, "c": 4.956}, "sites": [["Ba", "2c", "1/3", "2/3", 0], ["Au", "3f", 0.1977, 0, 0], ["Au", "3g", 0.6592, 0, 0.5], ["Sn", "3g", 0.3282, 0, 0.5]], "relaxed_in": "r²SCAN", "starting_structure": "a calculated one from the Alexandria database"}, "ground_state": {"method": "r²SCAN", "program": "our DFT code", "energy_above_hull_meV_per_atom": 55, "magnetic_order": "none"}, "run_times": {"this_property": ["Our DFT code, r²SCAN single point with Bader charges (11 atoms, 360 k-points): 61 s on 4 vCPUs (Intel Xeon)."]}}